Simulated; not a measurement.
{"formula": "Pd4Pt2Sn", "space_group": "C2/m", "property": "plasma frequency and Fermi velocity", "method": {"name": "r²SCAN", "program": "The DFT code and BoltzTraP2 26.3.1", "known_error": "In our tests on 28 metals, its plasma frequencies missed the measured ones by 13% in the median and were mostly too high, most of all in the magnets Fe and FeSn, at 1.7 and 2.6 times the measured."}, "notes": ["BoltzTraP2 interpolated the bands from 4095 irreducible k-points. The sums over the Fermi surface are at 300 K, without spin–orbit coupling. The plasma frequency is Drude's, unscreened. All electrons are taken to have one mean free path λ, which isn't calculated. Correlations that make electrons heavier are left out."], "structure": {"cell": {"a": 8.695, "b": 4.007, "c": 6.335, "beta": 99.03}, "sites": [["Pd", "4i", 0.2871, 0, 0.8563], ["Pd", "4i", 0.4283, 0, 0.2887], ["Pt", "4i", 0.1429, 0, 0.4299], ["Sn", "2a", 0, 0, 0]], "relaxed_in": "r²SCAN", "starting_structure": "a calculated one from the Alexandria database"}, "values": {"plasma_frequency_eV": 3.86, "rms_fermi_velocity_1e5_m_per_s": 3.84, "resistivity_times_mean_free_path_1e-16_ohm_m2": 14.5, "lowest_plasma_frequency_eV": 3.45, "highest_plasma_frequency_eV": 4.1, "resistivity_times_mean_free_path_along_best_axis_1e-16_ohm_m2": 12.4, "resistivity_times_mean_free_path_along_worst_axis_1e-16_ohm_m2": 18.8}, "ground_state": {"method": "r²SCAN", "program": "dft", "energy_above_hull_meV_per_atom": 0, "magnetic_order": "none"}, "notes_on_the_results": {"notes": ["The plasma frequency is 4.10 eV along a, 4.00 along b and 3.45 normal to the ab plane, with a root mean square of 3.86. On their own k-mesh, these sums have 0.60 states per eV and atom at the Fermi level.", "The resistivity times λ is 12.4 × 10⁻¹⁶ Ω m² along b, 13.8 at 4° from the normal to the bc plane and 18.8 at 4° from c, with a harmonic mean of 14.5."]}, "run_times": {"this_property": ["r²SCAN single point with band energies, 10 runs (7 atoms, 432 k-points): from 6 s (bands at 216 k-points) to 23 s (bands at 1,365 k-points) on 16 vCPUs (AMD EPYC), summing to 2.4 min.", "BoltzTraP2, band interpolation and Boltzmann transport, 3 runs (7 atoms, 6 bands): from 9 s (216 irreducible k-points) to 20 s (1,403 irreducible k-points) on 4 vCPUs (AMD EPYC), summing to 39 s.", "BoltzTraP2, band interpolation and Boltzmann transport (7 atoms, 6 bands, 4,095 irreducible k-points): 47 s on 32 vCPUs (Intel Xeon).", "Together these used 66 vCPU-minutes."]}}